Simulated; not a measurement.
{"formula": "Mn4CoPt15", "space_group": "P4/mmm", "property": "electric field gradients and quadrupole couplings", "method": {"name": "r²SCAN", "program": "dft", "known_error": "In our tests on 74 crystals, none a known magnet or with a U, 83 quadrupole couplings lay typically 10% from the measured ones, but small ones can be far off, and in four salts with nearly degenerate d orbitals Fe's Mössbauer splittings were mostly 1.6 to 3 times too large."}, "notes": ["Spin–orbit coupling is left out, which can move the gradients at and beside Pt. In our tests it moved some heavy elements' by next to nothing, and Bi's in Bi₂Se₃ by over half.", "The gradients are those of the magnetic state, whose order, uneven filling of the orbitals or slight distortion can give a site a gradient or an asymmetry that the structure's symmetry forbids.", "The remaining notes are on the crystal's structure and ground state.", "r²SCAN puts the magnetic metals Cr, Fe and Co too low in energy beside many of their compounds, so one that has been made can seem unstable, most of all where that element is among its competing phases.", "r²SCAN can give a metal moments that are too large, or that the real one lacks, and can choose the wrong order."], "caution": "Some of these results are doubtful; see the notes after them.", "values": {"sites": null}, "structure": {"cell": {"a": 3.897, "c": 19.562}, "sites": [["Mn", "2g", 0, 0, 0.1997], ["Mn", "2g", 0, 0, 0.3997], ["Co", "1a", 0, 0, 0], ["Pt", "1c", 0.5, 0.5, 0], ["Pt", "2e", 0, 0.5, 0.5], ["Pt", "2h", 0.5, 0.5, 0.1988], ["Pt", "2h", 0.5, 0.5, 0.3996], ["Pt", "4i", 0, 0.5, 0.0981], ["Pt", "4i", 0, 0.5, 0.2994]], "relaxed_in": "r²SCAN", "starting_structure": "a guess, made by putting other elements into another crystal's structure, and relaxing or resizing it with learned potentials"}, "ground_state": {"method": "r²SCAN", "program": "dft", "energy_above_hull_meV_per_atom": 2, "magnetic_order": "ferromagnetic"}, "notes_on_the_results": {"notes": ["The gradients are for atoms at rest. Vzz is the tensor's principal value of largest size, in 10²¹ V/m², and η its asymmetry. A site's number counts its element's sites in the structure's order. None is given as a value, since a gradient at Pt didn't settle.", "The gradient at Pt1 didn't settle, since its Vzz of about −7.59 changes by 2.12 on a coarser mesh of k-points.", "At Pt2, Vzz = −3.68 at right angles to c and η = 0.17.", "At Pt3, Vzz = −5.01 along c and η = 0. A coarser mesh of k-points changes it by 16%.", "At Pt4, Vzz = −4.34 along c and η = 0.", "At Pt5, Vzz = −5.58 at right angles to c and η = 0.35. A coarser mesh of k-points changes it by 12%.", "At Pt6, Vzz = −4.71 at right angles to c and η = 0.27. A coarser mesh of k-points changes it by 6%.", "By Löwdin's projections, Pt3's d orbitals hold 9.02 electrons, and dxy + dx²−y² − (dxz + dyz)/2 − dz² is +0.10, with z along the axis of Vzz; Pt5's d orbitals hold 9.00 electrons, and dxy + dx²−y² − (dxz + dyz)/2 − dz² is +0.08, with z along the axis of Vzz; Pt6's d orbitals hold 9.01 electrons, and dxy + dx²−y² − (dxz + dyz)/2 − dz² is +0.09, with z along the axis of Vzz. These counts move charge from anions to cations, so they compare only between sites with like neighbours, and to about 0.03 electron. A positive imbalance makes Vzz more positive, but uneven p orbitals, which aren't counted, often outweigh it.", "Vzz at other sites: Mn1 −0.03, Mn2 +0.02, Co −3.98. Vzz at Mn and Co is unsure, since it changes much with the k-points.", "At another element's site that isn't called unsure, a coarser mesh of k-points may change the gradient by up to a quarter, or by 0.04 × 10²¹ V/m² where it is small."]}, "run_times": {"this_property": ["r²SCAN single point with electric field gradients, 2 runs (20 atoms, spin-polarised, 800 eV cutoff): 2.6 min (676 k-points) and 4.2 min (324 k-points) on 16 vCPUs.", "r²SCAN single point (20 atoms, 864 k-points, spin-polarised): 98 s on 16 vCPUs (AMD EPYC).", "Together these used 2.2 vCPU-hours."]}}